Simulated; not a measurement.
{"formula": "Bi2ZnSe4", "space_group": "C2/m", "property": "band gap under pressure", "method": {"name": "r²SCAN+rVV10, from cells of slightly less and more volume with the shape and atoms relaxed, at 0 K", "program": "dft", "known_error": "In our tests of r²SCAN on nine mostly stiff crystals without moments, the gap's dE/d ln V was on average 1.0 eV from the measured one and its dE/dP 7 meV per GPa, though a soft crystal's error per GPa can be many times that."}, "notes": ["The slopes leave out spin–orbit coupling, which can change them.", "The remaining notes are on the crystal's structure and ground state.", "Without spin–orbit coupling, the gap in r²SCAN+rVV10 of a compound of Pb, Bi or Po can be far wider than the real one, as it is in PbTe and Bi₂Te₃.", "With spin–orbit coupling a gap in r²SCAN+rVV10 is usually too narrow, so it needn't be nearer the real one than the gap without."], "structure": {"cell": {"a": 13.294, "b": 4.125, "c": 14.887, "beta": 116.45}, "sites": [["Bi", "4i", 0.2222, 0, 0.3731], ["Bi", "4i", 0.3516, 0, 0.1385], ["Zn", "2a", 0, 0, 0], ["Zn", "2c", 0, 0, 0.5], ["Se", "4i", 0.014, 0, 0.1675], ["Se", "4i", 0.156, 0, 0.6712], ["Se", "4i", 0.335, 0, 0.9488], ["Se", "4i", 0.4005, 0, 0.5651]], "relaxed_in": "r²SCAN+rVV10", "starting_structure": "a calculated one from the Open Quantum Materials Database"}, "values": {"gap_slope_with_pressure_meV_per_GPa": -49.6, "gap_slope_with_log_volume_eV": 1.8, "least_direct_gap_slope_with_log_volume_eV": 2.15, "hydrostatic_bulk_modulus_GPa": 36.2}, "ground_state": {"method": "r²SCAN+rVV10", "program": "dft", "energy_above_hull_meV_per_atom": 61, "band_gap_eV": 1.18, "band_gap_with_spin_orbit_eV": 0.8, "magnetic_order": "none"}, "notes_on_the_results": {"notes": ["With 2% less and more volume (steps of 0.02 in ln V), and the shape and atoms relaxed, the pressure changes by +0.78 and −0.67 GPa, which is a bulk modulus of 36.2 GPa. Each 1% of volume changes a by 0.37%, b by 0.30% and c by 0.31%, and the angles too.", "The r²SCAN+rVV10 gap changes by −35 meV when squeezed and by +37 meV when stretched, so dE/d ln V is 1.80 eV and dE/dP is −49.6 meV per GPa.", "The least direct gap changes by −42 meV when squeezed and by +44 meV when stretched, so its dE/d ln V is 2.15 eV and its dE/dP is −59.2 meV per GPa."]}, "run_times": {"this_property": ["r²SCAN+rVV10 relaxation in a fixed cell, 9 runs (14 atoms, 135 k-points): from 23 s to 55 s (both of those: 6 steps) on 16 vCPUs, summing to 5.3 min.", "r²SCAN+rVV10 single point with band energies, 3 runs (14 atoms, 36 k-points, bands at 42 k-points): 6 to 10 s each on 16 vCPUs, summing to 22 s.", "Together these used 90 vCPU-minutes."]}}